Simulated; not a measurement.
{"formula": "Bi3SbO7", "space_group": "P-1", "property": "point defect", "of": {"defect": "interstitial O"}, "method": {"name": "HSE06 supercell at one k-point, with the atoms held where r²SCAN left them after a search in PBEsol, and corrected for its size", "program": "VASP 6.6.1, with our DFT code for the band gap and the permittivities, and pydefect 0.10.1 for the correction"}, "notes": ["Charges from +2 to −2 were calculated, in a supercell of 66 atoms whose images lie 10.0 Å apart. There, at one mean-value k-point, away from Γ, VASP relaxed 16 defect structures with PBEsol, and then, with r²SCAN, the best at each charge that the defect held. A relaxation stops, often at its first step in the second functional, once it is predicted to gain under 4 meV more in the first or 8 meV in the second, and that gain is counted. One that runs out of steps may have up to 50 meV left. The size correction (after Kumagai and Oba) uses a static permittivity of 18 to 54 by axis.", "Only its likeliest places were calculated, so a lower one may have been missed. Only the nearest neighbours are listed, so longer bonds may be left out.", "In such a compound of Bi, HSE06's gap may be too wide as well as too narrow, and the levels' depths err with it.", "The remaining notes are on the crystal's structure and ground state.", "With spin–orbit coupling a gap in r²SCAN is usually too narrow, so it needn't be nearer the real one than the gap without."], "caution": "Some of these results are doubtful; see the notes after them.", "values": {"host_band_gap_eV": 3.53, "stable_charges": null, "transition_levels": [{"charges": "+2/0", "above_valence_band_eV": null, "below_conduction_band_eV": null}, {"charges": "0/-2", "above_valence_band_eV": 1.23, "below_conduction_band_eV": 2.29}]}, "structure": {"cell": {"a": 6.643, "b": 7.032, "c": 7.62, "alpha": 73.5, "beta": 89.24, "gamma": 75.84}, "sites": [["Bi", "2i", 0.2611, 0.543, 0.3678], ["Bi", "2i", 0.2647, 0.4962, 0.8777], ["Bi", "2i", 0.4883, 0.009, 0.2557], ["Sb", "1a", 0, 0, 0], ["Sb", "1b", 0, 0, 0.5], ["O", "2i", 0.0942, 0.9279, 0.2687], ["O", "2i", 0.1118, 0.7026, 0.6189], ["O", "2i", 0.1141, 0.7017, 0.0355], ["O", "2i", 0.2738, 0.0576, 0.524], ["O", "2i", 0.2741, 0.0499, 0.9424], ["O", "2i", 0.4703, 0.3775, 0.1839], ["O", "2i", 0.4722, 0.3381, 0.6371]], "relaxed_in": "r²SCAN", "starting_structure": "a measured one from the Crystallography Open Database"}, "ground_state": {"method": "r²SCAN", "program": "our DFT code", "energy_above_hull_meV_per_atom": 0, "magnetic_order": "none"}, "notes_on_the_results": {"notes": ["VASP then ran HSE06 on six of the defect's structures and on the perfect cell, with the atoms held. Those are the states that were stable in r²SCAN or might become so, and the hybrid hasn't tested any other charge. The valence-band top is the perfect cell's highest level, moved by r²SCAN's step from its k-point to the true top, and the gap of 3.5 eV is HSE06's by our DFT code. These values leave out spin–orbit coupling, which narrows the ground state's gap by 0.25 eV.", "The study in r²SCAN has these doubts. At a charge of +2, but for the move of the valence-band top to HSE06's, holes are bound hardly more deeply than in the perfect crystal, if at all, and may lie on the host. So that charge isn't counted. Whether a charge more positive than 0 is stable isn't known, since that turns on an energy that this method can't give. The hybrid ran only on its structures, so a level beside a charge of +2 isn't settled here either.", "As the Fermi level rises through the gap, the defect's charge seems to go from +2 to 0, then −2. (+2/0) isn't settled, and came out 0.65 eV above the valence-band top and 2.87 eV below the conduction-band bottom. It takes more than one electron at once (negative U), and there the charge +1 lies 0.17 eV higher. (0/−2) lies 1.23 eV above the valence-band top and 2.29 eV below the conduction-band bottom. It takes more than one electron at once (negative U), and there the charge −1 lies 0.39 eV higher.", "Counting from the valence-band top, the study from r²SCAN's energies, in the same gap, has (+2/0) at 0.76 eV; (0/−2) at 1.14 eV. Not all of that study's levels are settled.", "At a charge of −2, it has 3 Bi at 2.13 to 2.26 Å and 2 O at 2.54 to 2.58 Å. At a charge of 0, it has 1 O at 1.49 Å, and one O atom has moved 1.0 Å away from it. At a charge of +2, it has 1 O at 1.42 Å.", "At a charge of +1, HSE06 leaves a force of 1.3 eV/Å, net of any in the perfect cell, on an atom of a localised state that misses being stable by 0.17 eV, so that state might gain up to some tenths of an eV by relaxing.", "The remaining notes are on the crystal's structure and ground state.", "Without spin–orbit coupling, a wide gap in r²SCAN of an oxide of Bi is typically within about 10% of the measured edge of absorption."], "on_the_method": {"known_error": "This sort of defect wasn't checked systematically, but donors' levels deeper than 0.1 eV were 0.3 eV from measured ones on average, and anion vacancies' 0.5 eV."}}, "run_times": {"this_property": ["Our DFT code, r²SCAN single point (22 atoms, 36 k-points): 13 s on 4 vCPUs (Intel Xeon 6975P-C).", "Our DFT code, HSE06 single point with band energies (22 atoms, 36 k-points, bands at 3 k-points): 4.4 min on 16 vCPUs (AMD EPYC).", "Our DFT code, r²SCAN single point with band energies (22 atoms, 60 k-points, bands at 4 k-points): 10 s on 16 vCPUs (AMD EPYC).", "Our DFT code, r²SCAN DFPT Γ-point phonons, permittivity and Born charges with their ground state (22 atoms, 48 k-points, further k-points of its own for the field's response): 2.1 min on 16 vCPUs (AMD EPYC).", "pydefect, finite-size charge corrections, 31 runs: 2 to 4 s each on 4 vCPUs (AMD EPYC), summing to 83 s.", "Its runs, timed or not, include those on the perfect crystal, and the semilocal search for the defect's structures."]}}